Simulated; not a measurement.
{"formula": "GaAlSb2", "space_group": "I-42d", "property": "lattice thermal conductivity", "of": {"temperature_K": 300}, "method": {"name": "the phonons' Boltzmann equation with three-phonon, four-phonon and isotope scattering, and wave-like tunnelling between branches, on forces from r²SCAN+rVV10", "program": "The DFT code, phono3py 4.13 and FourPhonon 1.3, with our own scripts for the force constants", "known_error": "In our test of r²SCAN near 300 K on 44 crystals that are bonded in three dimensions, it lay typically 13% above single crystals' measured values and 50% above polycrystals', and one in ten was off by a factor of 2."}, "notes": ["Ga and Al are ordered here on sites with like surroundings, over which a real sample may mix them at random. The conductivity is the ordered model's. Scattering by disorder is left out, so the disordered alloy's may be several times lower, above all where it mixes unlike masses.", "The conductivity is a mean over directions, for the perfect lattice as it is at 0 K, whether or not that survives to this temperature.", "The force constants were fitted to the forces in 140 randomly displaced supercells, with Born charges found by perturbation theory with r²SCAN.", "The strongest bonds set the cubic forces' share, which says little of a loosely held atom.", "The carriers' medians are weighted by the heat that each mode carries, and that of the free path needn't be the product of the other two. These medians follow whichever modes still carry the heat, so more scattering can raise them.", "Branches are counted from the lowest at each wavevector.", "The phonons' mesh has 1,210 wavevectors, and a listed mode's share of the heat is that of all its equivalent wavevectors together. The modes nearest Γ also stand for the longer waves that the mesh misses, so their shares, and those of the lowest frequencies, depend on the mesh. The four-phonon rates are sampled at random, so the lifetime and share of a mode that is scattered mostly that way can be far off.", "The grains' walls are taken to scatter every phonon.", "Wavevectors q are in the reciprocal axes of the conventional cell.", "The values leave out spin–orbit coupling.", "The remaining notes are on the crystal's structure and ground state.", "Without spin–orbit coupling, a narrow gap in r²SCAN+rVV10 of a compound of Sb, Te, Hg or Tl can be too wide as well as too narrow.", "With spin–orbit coupling a gap in r²SCAN+rVV10 is usually too narrow, so it needn't be nearer the real one than the gap without."], "structure": {"cell": {"a": 6.141, "c": 12.228}, "sites": [["Ga", "4a", 0, 0, 0], ["Al", "4b", 0, 0, 0.5], ["Sb", "8d", 0.2476, 0.25, 0.125]], "relaxed_in": "r²SCAN+rVV10", "starting_structure": "a calculated one from the Alexandria database"}, "values": {"conductivity_W_per_m_K": 42, "conductivity_by_axis_W_per_m_K": {"a": 43, "b": 43, "c": 40}, "isotopically_pure_conductivity_W_per_m_K": 43, "conductivity_in_100_nm_grains_W_per_m_K": 8.1, "lattice_thermal_diffusivity_mm2_per_s": 31, "isochoric_heat_capacity_MJ_per_m3_K": 1.34, "heat_carriers": {"median_free_path_nm": 1300, "median_speed_km_per_s": 2.4, "median_lifetime_ps": 490, "percent_of_heat_capacity_that_carries_half_the_heat": 0.57}, "frequency_below_which_heat_is_carried_cm-1": {"50%": 33, "90%": 73}, "percent_of_heat_by_frequency_cm-1": {"0 to 30": 33, "30 to 40": 29, "40 to 50": 19, "50 to 60": 6, "60 to 70": 2, "70 to 80": 3, "80 to 90": 3, "90 to 100": 1, "over 100": 4}, "percent_of_heat_by_branch": {"1": 26, "2": 34, "3": 27, "4": 1, "5": 1, "6": 2, "7 to 24": 9}, "modes_that_carry_the_most_heat": [{"branch": 3, "at": "q = (1/11, 0, 1/5)", "equivalent_wavevectors": 8, "frequency_cm-1": 34, "speed_km_per_s": 4.4, "lifetime_ps": 760, "percent_of_heat": 6.5}, {"branch": 3, "at": "q = (1/11, 0, 0)", "equivalent_wavevectors": 4, "frequency_cm-1": 21, "speed_km_per_s": 4.2, "lifetime_ps": 1000, "percent_of_heat": 4.6}, {"branch": 3, "at": "q = (1/11, 1/11, 0)", "equivalent_wavevectors": 4, "frequency_cm-1": 32, "speed_km_per_s": 4.4, "lifetime_ps": 1000, "percent_of_heat": 4.2}, {"branch": 3, "at": "q = (1/11, 1/11, 1/5)", "equivalent_wavevectors": 8, "frequency_cm-1": 42, "speed_km_per_s": 4.6, "lifetime_ps": 400, "percent_of_heat": 3.3}, {"branch": 2, "at": "q = (1/11, 0, 1/5)", "equivalent_wavevectors": 8, "frequency_cm-1": 21, "speed_km_per_s": 2.8, "lifetime_ps": 850, "percent_of_heat": 3.1}, {"branch": 2, "at": "q = (2/11, 1/11, 2/5)", "equivalent_wavevectors": 16, "frequency_cm-1": 37, "speed_km_per_s": 2.5, "lifetime_ps": 520, "percent_of_heat": 2.0}, {"branch": 2, "at": "q = (2/11, 1/11, 1/5)", "equivalent_wavevectors": 16, "frequency_cm-1": 29, "speed_km_per_s": 2.1, "lifetime_ps": 660, "percent_of_heat": 2.0}, {"branch": 3, "at": "q = (0, 0, 1/5)", "equivalent_wavevectors": 2, "frequency_cm-1": 23, "speed_km_per_s": 4.2, "lifetime_ps": 790, "percent_of_heat": 1.9}], "heat_capacity_weighted_anharmonic_linewidth_percent_of_frequency": 0.43, "cubic_forces_at_classical_thermal_displacements_percent_of_harmonic": 17, "four_phonon_percent_of_heat_carrying_phonons_scattering": 19, "tunnelling_percent_of_conductivity": 0}, "ground_state": {"method": "r²SCAN+rVV10", "program": "dft", "energy_above_hull_meV_per_atom": 3, "magnetic_order": "none"}, "notes_on_the_results": {"notes": ["The conductivity would be 26% higher without four-phonon scattering, and 1% higher in the relaxation-time approximation.", "Our own correction for the longest sound waves, which phono3py's mesh samples poorly, gives 14% of the conductivity.", "A separate calculation of its harmonic spectrum, by frozen waves, found no imaginary mode at its own wavevectors."]}, "run_times": {"this_property": ["Drawing of randomly displaced supercells: 1 s on 4 vCPUs (AMD EPYC).", "r²SCAN+rVV10 single point, 128 runs: from 5 s (24 atoms, 12 k-points) to 18 s (40 atoms, 16 k-points) on 16 vCPUs (AMD EPYC), summing to 20 min.", "r²SCAN+rVV10 single point, 16 runs (24 atoms, 9 k-points): 12 to 17 s each on 4 vCPUs (AMD EPYC), summing to 3.7 min.", "r²SCAN DFPT permittivity and Born charges with their ground state (8 atoms, 5×5×5 k-mesh, 9×9×9 k-mesh for the density and further k-points of its own for the field's response): 66 s on 16 vCPUs (AMD EPYC).", "phono3py and FourPhonon, phonon Boltzmann transport with three-phonon scattering and randomly sampled four-phonon processes, after a fit of force constants to given forces (8 atoms, 1,210 three-phonon q-points): 3.4 min on 16 vCPUs (AMD EPYC).", "Together these used 6.9 vCPU-hours."]}}